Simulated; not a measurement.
{"formula": "CeIr2B2", "space_group": "Fddd", "property": "plasma frequency and Fermi velocity", "method": {"name": "r²SCAN", "program": "The DFT code and BoltzTraP2 26.3.1", "known_error": "In our tests on 28 metals, its plasma frequencies missed the measured ones by 13% in the median and were mostly too high, most of all in the magnets Fe and FeSn, at 1.7 and 2.6 times the measured."}, "notes": ["BoltzTraP2 interpolated the bands from 636 irreducible k-points. The sums over the Fermi surface are at 300 K, without spin–orbit coupling. The plasma frequency is Drude's, unscreened. All electrons are taken to have one mean free path λ, which isn't calculated. Correlations that make electrons heavier are left out.", "These are the figures of the magnetic order that is given, and can change much with that order.", "Where Ce's 4f states lie at the Fermi level, their correlation can make the real velocity and plasma frequency far lower.", "The remaining notes are on the crystal's structure and ground state.", "r²SCAN leaves the 4f electron of trivalent Ce at the Fermi level, which can make an insulator a metal. A partly filled 4f shell has several states in r²SCAN, and a calculation can end in one that is up to 0.1 eV per atom above the lowest.", "r²SCAN can give a metal moments that are too large, or that the real one lacks, and can choose the wrong order."], "caution": "The crystal's structure or ground state is in some doubt; see the notes after the results.", "values": {"plasma_frequency_eV": 3.32, "rms_fermi_velocity_1e5_m_per_s": 3.54, "resistivity_times_mean_free_path_1e-16_ohm_m2": 17.3, "lowest_plasma_frequency_eV": 2.68, "highest_plasma_frequency_eV": 4.12, "resistivity_times_mean_free_path_along_best_axis_1e-16_ohm_m2": 11.8, "resistivity_times_mean_free_path_along_worst_axis_1e-16_ohm_m2": 24.7, "spin_polarisation_of_current_percent": -21}, "structure": {"origin_choice": 2, "cell": {"a": 6.041, "b": 9.397, "c": 10.608}, "sites": [["Ce", "8a", 0.125, 0.125, 0.125], ["Ir", "16g", 0.125, 0.125, 0.4947], ["B", "16f", 0.125, 0.4466, 0.125]], "relaxed_in": "r²SCAN", "starting_structure": "a measured one from the Crystallography Open Database"}, "ground_state": {"method": "r²SCAN", "program": "dft", "energy_above_hull_meV_per_atom": 0, "magnetic_order": "ferromagnetic", "kind_of_order_is_decided_in_this_method": false}, "notes_on_the_results": {"notes": ["The plasma frequency is 4.12 eV along a, 2.99 along b and 2.68 along c, with a root mean square of 3.32.", "The resistivity times λ is 11.8 × 10⁻¹⁶ Ω m² along a, 20.6 along b and 24.7 along c, with a harmonic mean of 17.3.", "The mean plasma frequency is 2.09 eV for the majority spin and 2.58 eV for the minority spin, which add in squares. In these sums the two spins have 0.32 and 0.19 states per eV and atom, with root-mean-square velocities of 2.80 and 4.56 × 10⁵ m/s. With one relaxation time, the current's spin polarisation is 21%, in favour of the minority spin.", "The remaining notes are on the crystal's structure and ground state.", "The magnetic order is undecided, since the lowest states are too close to rank with confidence."]}, "run_times": {"this_property": ["r²SCAN single point with band energies, 5 runs (10 atoms, 576 k-points, spin-polarised): from 67 s (bands at 99 k-points) to 2.2 min (bands at 636 k-points) on 16 vCPUs (AMD EPYC), summing to 7.9 min.", "BoltzTraP2, band interpolation and Boltzmann transport, 3 runs (10 atoms, 11 bands): from 6 s (99 irreducible k-points) to 8 s (636 irreducible k-points) on 4 vCPUs (AMD EPYC), summing to 21 s.", "Together these used 2.1 vCPU-hours."]}}